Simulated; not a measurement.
{"formula": "ScTi5", "space_group": "C2/c", "property": "magnetic ground state among collinear orders", "method": {"name": "r²SCAN", "program": "dft", "known_error": "On metals with no moment on V to Ni or in an f shell in our tests, it told rightly whether a magnet has a net moment or is an antiferromagnet in 4 of 7, gave moments to 7 of 18 that have no magnetic order, and made weak magnets' moments several times too large. Its competing phases and elements may have used any of our builds. Put on one zero, their energies agreed within 0.13 meV per atom in nine of ten, but about one magnetic run in fifty ended in another state."}, "notes": ["The moments are spins alone, and a site's is that within a sphere whose radius is about 0.4 of its atom's shortest bond.", "A label such as Ti1 counts that element's sites, in the structure's order."], "caution": "Some of these results are doubtful; see the notes after them.", "values": {"magnetic_order": "antiferromagnetic", "kind_of_order_is_decided_in_this_method": false, "net_moment_μB_per_formula_unit": 0.0, "site_moments_μB": {"Sc": [0.1, -0.1], "Ti1": [0.44, -0.44], "Ti2": [0.08, -0.08], "Ti3": [0.44, -0.44]}, "list_of_orders": [{"order": "the ground state's order (spins opposed in all of the Ti1–Ti3 pairs at 2.63 Å and all of the Ti3–Ti3 pairs at 2.64 Å)", "energy_meV_per_magnetic_atom": -2.2}, {"order": "spins opposed in none of the Ti1–Ti3 pairs at 2.63 Å, none of the Ti3–Ti3 pairs at 2.64 Å and all of the Ti2–Ti3 pairs at 2.96 Å", "energy_meV_per_magnetic_atom": 0}, {"order": "spins opposed in all of the Ti2–Ti3 pairs at 2.96 Å", "energy_meV_per_magnetic_atom": 2.0}]}, "structure": {"cell": {"a": 7.43, "b": 8.054, "c": 7.399, "beta": 102.04}, "sites": [["Sc", "4e", 0, 0.0836, 0.25], ["Ti", "4e", 0, 0.4229, 0.25], ["Ti", "8f", 0.1244, 0.2533, 0.6275], ["Ti", "8f", 0.24, 0.4141, 0.9978]], "relaxed_in": "r²SCAN", "starting_structure": "a calculated one from the Open Quantum Materials Database"}, "ground_state": {"method": "r²SCAN", "program": "dft", "energy_above_hull_meV_per_atom": 67}, "notes_on_the_results": {"notes": ["By their coarse meshes of k-points, the list's energies can be several meV off.", "Another structure of this formula, one built by analogy with a form of ScHf₅, in space group P-62m, lies 19 meV per atom below the crystal.", "The magnetic order is undecided, since the lowest states are too close to rank with confidence. One of them has a net moment of 0.3 μB per formula unit, and the values are for another. Spins are opposed in all of the Ti1–Ti3 pairs at 2.63 Å and in all of the Ti3–Ti3 pairs at 2.65 Å. The spins form alternating (111) layers, 1.3 to 2.7 Å apart. DFT often gives a metal weak moments that the real one lacks, so this one's may not be real.", "This is the lowest state found from 80 collinear starts. The list's distances and energies, per magnetic atom, are from rougher runs with fewer k-points, on the structure relaxed from parallel spins. With the two compared states relaxed and with the full k-points, this state lies 3.1 meV per magnetic atom below the state that parallel spins led to. Some spins of a parallel start turned over by themselves, so there is no relaxed parallel state to compare with. The list leaves out further states, from +5.0 up. The atoms that count as magnetic here are 3/5 of the Ti."]}}